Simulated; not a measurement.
{"formula": "Ca2Rh2O7", "space_group": "Fd-3m", "property": "magnetocrystalline anisotropy and orbital moments", "method": {"name": "r²SCAN with spin–orbit coupling, by second variation with a local stand-in for r²SCAN's exchange–correlation kernel in the spins' response", "program": "dft", "known_error": "On 20 ferromagnetic metals in our tests, given their measured structures and orders, it had the measured easy direction for 15 and the anisotropy constant within a factor of two for 10, but another order can reverse its sign."}, "notes": ["These values belong to the calculated collinear order, which may well not be the real one, and another order would have others.", "The finest k-mesh has 216 points, with 148 empty bands and a smearing of 0.1 eV.", "By its cubic symmetry the crystal has no anisotropy of second order.", "An element's sites are numbered as they come in the structure.", "The remaining notes are on the crystal's structure and ground state.", "Without a U, r²SCAN can turn an insulating oxide or halide with moments into a metal.", "r²SCAN can give a metal moments that are too large, or that the real one lacks, and can choose the wrong order."], "caution": "The crystal's structure or ground state is in some doubt; see the notes after the results.", "values": {"anisotropy_constant_MJ_per_m3": null}, "structure": {"origin_choice": 2, "cell": {"a": 10.176}, "sites": [["Ca", "16c", 0, 0, 0], ["Rh", "16d", 0.5, 0.5, 0.5], ["O", "8a", 0.125, 0.125, 0.125], ["O", "48f", 0.4265, 0.125, 0.125]], "relaxed_in": "r²SCAN", "starting_structure": "a calculated one from the Alexandria database"}, "ground_state": {"method": "r²SCAN", "program": "dft", "energy_above_hull_meV_per_atom": 52, "magnetic_order": "ferromagnetic"}, "notes_on_the_results": {"notes": ["None of the figures below is given as a value, since it is an oxide or a halide that comes out as a metal, which is often false and then spoils the anisotropy.", "Spin–orbit coupling is added to the collinear state by second variation. In r²SCAN the spin moments within atomic spheres are Rh 0.84, O1 0.24, O2 0.25 μB. The net spin moment gives μ₀M = 0.35 T.", "Orbital moments within atomic spheres, in second variation, with the spins along a, and positive where parallel to the atom's spin: Rh 0.054; O2 0.008 μB.", "The remaining notes are on the crystal's structure and ground state.", "The Rh ions lie on a symmetry axis and, by a rough count from the net moment, may have their d level partly filled. Uniform strains that split it led to no clearly lower state, but no run started from a Jahn–Teller distortion that alternates from ion to ion. So r²SCAN could have missed a gap that needs such a distortion, or an order of the orbitals or charges.", "The ground state leaves out spin–orbit coupling, which is strong on Rh, and can change or remove the moments, and with them the order and any gap."]}, "run_times": {"this_property": ["r²SCAN single point with force-theorem magnetic anisotropy (22 atoms, 6×6×6 k-mesh, spin-polarised): 36 s on 16 vCPUs (Intel Xeon)."]}}